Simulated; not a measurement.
{"formula": "La5AuSn2", "space_group": "Pbam", "property": "Mössbauer parameters", "of": {"nucleus": "119Sn"}, "method": {"name": "r²SCAN", "program": "dft", "known_error": "In our tests its isomer shifts missed 27 measured ones by 0.12 mm/s on average, and its splittings were typically a quarter off, and too large for tin(II)."}, "notes": ["The parameters are for atoms at rest. Velocities are for the γ ray of 23.87 keV. The splitting has the sign of eQVzz, for the excited level's tabulated quadrupole moment Q of −132 mb (Stone, IAEA, INDC(NDS)-0833, 2021).", "The isomer shift is against CaSnO₃ or SnO₂, from the density at the nucleus by a straight line that is fitted to the measured shifts of 27 sites. How well it ranks similar crystals hasn't been tested.", "Spin–orbit coupling is left out, which can move the gradients at and beside Au and Sn. In our tests it moved some heavy elements' by next to nothing, and Bi's in Bi₂Se₃ by over half.", "Where the asymmetry is near 1, the signs and Vzz's axis say little."], "caution": "The crystal's structure or ground state is in some doubt; see the notes after the results.", "structure": {"cell": {"a": 8.362, "b": 13.019, "c": 4.881}, "sites": [["La", "2a", 0, 0, 0], ["La", "4g", 0.1579, 0.2837, 0], ["La", "4h", 0.1873, 0.5655, 0.5], ["Au", "2c", 0, 0.5, 0], ["Sn", "4h", 0.0689, 0.8292, 0.5]], "relaxed_in": "r²SCAN", "starting_structure": "a calculated one from the Alexandria database"}, "values": {"sites": {"Sn": {"isomer_shift_mm_per_s": 1.85, "quadrupole_splitting_mm_per_s": 0.4, "Vzz_1e21_V_per_m2": -4.36, "asymmetry": 0.85, "Vzz_axis": "along c"}}}, "ground_state": {"method": "r²SCAN", "program": "dft", "energy_above_hull_meV_per_atom": 12, "magnetic_order": "none"}, "notes_on_the_results": {"notes": ["By Löwdin's projections, Sn's valence shell holds 1.39 s and 3.23 p electrons, of which the p orbital along the axis of Vzz holds 1.09 electrons, and the two across it 1.07 each on average. These counts move charge from anions to cations, so they compare only between sites with like neighbours, and to about 0.03 electron. In our tests an imbalance of under 0.2 electron followed the gradient poorly. In a few test crystals an s electron was worth about +3.6 mm/s of shift, and a p electron −0.4.", "The remaining notes are on the crystal's structure and ground state.", "The crystal lies 12 meV per atom above another structure of this formula, one built by analogy with a form of La₅CoSn₂, in space group Pnma."]}, "run_times": {"this_property": ["r²SCAN single point with electric field gradients, 2 runs (16 atoms): 21 s (180 k-points) and 29 s (360 k-points) on 16 vCPUs (AMD EPYC).", "r²SCAN single point (16 atoms, 180 k-points): 37 s on 16 vCPUs (AMD EPYC).", "Together these used 23 vCPU-minutes."]}}